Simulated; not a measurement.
{"film": "amorphous In–Zn oxide (In:Zn = 2:1)", "defect": "one added H", "method": "Plane-wave PAW DFT in VASP 6.6.1, with the potentials In_d, Ga_d_GW, Zn, O and H, at 450 eV, in a periodic amorphous cell of about 72 metal atoms, made self-consistent at the one k-point (¼, ¼, ¼). Each run begins with a rough one in PBEsol, which in a charged cell gives a BRMIX warning, as it starts from neutral atoms. Every run is a single point at a structure that r²SCAN relaxed in our DFT code, in a cell that a learned potential had quenched. A defect's structure is a minimum from a search about one site. It needn't be the lowest there, nor its charge the stable one. The cell has one defect for about 100 O, and a uniform background cancels any charge. Its O are matched to the perfect film's by the least movement, which also names any vacant site, and a distance from the defect is from the nearest of that site and its H. The O K edge is the absorption of X-rays by one O's 1s electron, in the dipole approximation, as the mean of three polarisations. The cell is made self-consistent, without spin, with a whole 1s electron or half of one taken from that O and from the cell, in the meta-GGA r²SCAN or LAK. With that density held, the empty levels are found at four special k-points. A line's energy is its level, plus the cost in total energy of the whole hole in the same functional, plus one constant for each method, which puts crystalline ZnO's highest peak at 537.6 eV, the median of seven published spectra, which span 1.1 eV. Lines are Gaussians, 1 eV wide at half height, and there are no vibrations or excitations of a second electron. Everything is for 528 to 548 eV. The edge is where the cross-section first reaches 0.25 Mb, the mean energy is weighted by it, and a peak is a maximum that stands out by 3% of the highest. An initial-state shift is the depth of r²SCAN's 1s level with no hole, less the mean in the perfect cell. For that, the levels of the half of the atoms that lie furthest from the defect are aligned with the perfect cell's. The O is the hydroxyl's, or at a vacancy the one within 4 Å whose level the vacancy changes most, up or down. It's compared with the O at the same site of the perfect film. A film's spectrum would be the mean over all its O. The initial-state shifts aren't corrected for the charged defect's periodic images or background. In, Ga and Zn count as bonded to O within 2.65, 2.35 and 2.5 Å, and to H within 2.45, 2.2 and 2.25, and H to O within 1.3.", "film's_making": "The film is modelled by 8 cubic, periodic and stoichiometric cells of 168 atoms, with no surface and no hydrogen of their own. A learned potential cooled each from a melt, at 30 K/ps from 1,900 to 700 K, at no pressure. Most compositions were cooled more slowly, but those like this one then tend to crystallise. r²SCAN relaxed the cells to zero pressure, though a cube keeps a shear stress of about 1 GPa, and aged them: it put a vacancy (neutral, and +2) or a proton at each O, or a hydride beside each metal atom, relaxed, undid that and relaxed again, and kept any form that was over 0.04 eV lower with no O–O or metal–metal bond. A wider search can still find lower ones. A sputtered or ALD film isn't made so, and its structure may differ.", "known_errors": "At three sites in r²SCAN with a whole hole, a 3×3×3 mesh in place of the four k-points changed the cross-section by 1% on average, and moved the edge and peaks by at most 0.1 eV, though a faint peak can come or go. No larger cell was tried, and no second code has repeated a spectrum.", "lab_check": "Six measured peaks of crystalline β-Ga₂O₃, In₂O₃ and Mg(OH)₂ were compared with our nearest ones. On the scale that we had fixed beforehand, from the highest peaks of ZnO and MgO, r²SCAN's with a whole hole were 1.0 eV off on average, or 30% of the peaks' spacing, which misses our bar of 15%. That matched different peaks of MgO, so after seeing the spectra we set the scale here on ZnO alone. On it the miss is 0.5 eV (15%) with a whole hole in either functional, which is no fresh test. Half a hole does as well on the oxides, but gives no separate first peak in the hydroxide. The heights weren't checked, and we found no measured spectrum of a film like these or of a defect.", "series": "O K edges: added H atoms in amorphous In–Zn oxide (In:Zn = 2:1)", "cell": {"name": "cell 5, site 96", "atoms_with_no_defect": "In48 Zn24 O96", "side_Å": 12.98, "film's_density_g/cm³": 6.48}, "charge": "+1", "hydrogen_is": "a hydroxyl", "atoms_within_4_Å_of_the_defect_or_described_below,_by_their_numbers_in_this_cell,_xyz_in_Å": "H 168: 0.00 0.00 0.00; O 100: 0.29 -0.43 0.85; O 82: -0.64 1.06 -1.18; O 96: -1.58 -1.75 -0.59; Zn 58: -1.17 2.16 0.33; In 33: 1.68 0.92 1.69; In 24: -1.81 -0.97 1.54; Zn 49: 1.10 1.40 -1.98; O 163: 2.05 1.89 -0.22; In 32: -1.88 -0.30 -2.12; O 161: -2.12 1.11 1.67; In 43: 0.35 -2.94 -0.12; O 106: 1.60 -2.35 -1.79; O 111: -0.78 -2.96 1.70; O 90: 0.21 3.23 1.57; O 74: 3.48 0.02 1.23; O 108: 1.91 -2.87 1.41; O 120: 1.38 -0.33 3.48; In 39: 0.75 -2.32 3.03; Zn 70: 2.66 -0.99 -2.77; O 166: 1.63 0.41 -3.60", "O": "atom 100", "is": "a hydroxyl's O", "neighbours_(and_how_many_O_each_metal_has)": "In at 2.11 Å (5 O), In at 2.28 Å (6 O); H at 0.994 Å", "from_the_defect_Å": 0.99, "in_the_perfect_film": "In at 2.07 Å (5 O), In at 2.19 Å (6 O), In at 2.29 Å (6 O), In at 2.40 Å (6 O)", "moved_from_there_Å": 0.46, "initial-state_shift_in_r²SCAN_eV": 0.49, "of_which_the_change_from_the_perfect_film_eV": 1.07, "absorption_in_the_perfect_film": {"cross-section_in_Mb_at_every_0.5_eV_from_528_eV": {"r²SCAN, whole hole": "0.00 0.00 0.01 0.03 0.09 0.21 0.35 0.47 0.62 0.72 0.76 0.64 0.44 0.36 0.40 0.48 0.54 0.59 0.71 0.87 0.96 0.89 0.82 0.84 0.79 0.69 0.54 0.40 0.33 0.29 0.28 0.29 0.29 0.26 0.24 0.23 0.25 0.27 0.30 0.33 0.35", "r²SCAN, half a hole": "0.00 0.00 0.02 0.06 0.15 0.26 0.38 0.58 0.76 0.87 0.84 0.63 0.45 0.42 0.47 0.49 0.54 0.64 0.78 0.97 1.05 0.98 1.02 1.07 1.09 0.94 0.68 0.51 0.41 0.37 0.38 0.38 0.34 0.30 0.28 0.29 0.30 0.32 0.35 0.36 0.36", "LAK, whole hole": "0.00 0.00 0.01 0.04 0.11 0.24 0.36 0.46 0.59 0.66 0.71 0.63 0.43 0.37 0.41 0.47 0.52 0.59 0.71 0.86 0.93 0.83 0.76 0.80 0.76 0.68 0.55 0.40 0.33 0.29 0.28 0.29 0.28 0.26 0.24 0.24 0.25 0.27 0.30 0.33 0.34"}, "peaks_in_eV_(and_Mb)": {"r²SCAN, whole hole": "533.0 (0.76), 538.0 (0.96)", "r²SCAN, half a hole": "532.7 (0.88), 537.9 (1.05), 539.8 (1.09)", "LAK, whole hole": "533.0 (0.72), 537.9 (0.93), 539.5 (0.80)"}, "edge_eV": {"r²SCAN, whole hole": 530.64, "r²SCAN, half a hole": 530.45, "LAK, whole hole": 530.55}, "mean_energy_eV": {"r²SCAN, whole hole": 538.14, "r²SCAN, half a hole": 538.22, "LAK, whole hole": 538.14}}, "absorption_with_the_defect": {"cross-section_in_Mb_at_every_0.5_eV_from_528_eV": {"r²SCAN, whole hole": "0.00 0.00 0.00 0.00 0.00 0.00 0.01 0.04 0.11 0.23 0.35 0.48 0.58 0.61 0.62 0.53 0.49 0.58 0.67 0.76 1.08 1.45 1.65 1.54 1.05 0.71 0.62 0.56 0.48 0.39 0.32 0.28 0.25 0.25 0.26 0.29 0.29 0.29 0.30 0.34 0.38", "r²SCAN, half a hole": "0.00 0.00 0.00 0.00 0.00 0.01 0.03 0.07 0.15 0.25 0.37 0.53 0.63 0.66 0.57 0.45 0.44 0.50 0.51 0.52 0.61 0.74 1.08 1.61 1.80 1.62 1.29 1.01 0.81 0.61 0.46 0.37 0.33 0.32 0.35 0.35 0.33 0.33 0.36 0.40 0.45", "LAK, whole hole": "0.00 0.00 0.00 0.00 0.00 0.00 0.01 0.04 0.10 0.21 0.33 0.44 0.54 0.59 0.64 0.58 0.51 0.57 0.66 0.74 1.04 1.43 1.59 1.50 1.07 0.70 0.58 0.56 0.49 0.42 0.34 0.29 0.25 0.24 0.25 0.28 0.29 0.29 0.29 0.32 0.36"}, "peaks_in_eV_(and_Mb)": {"r²SCAN, whole hole": "534.8 (0.63), 539.1 (1.67)", "r²SCAN, half a hole": "534.4 (0.66), 539.9 (1.81)", "LAK, whole hole": "535.0 (0.64), 539.1 (1.60)"}, "edge_eV": {"r²SCAN, whole hole": 532.57, "r²SCAN, half a hole": 532.52, "LAK, whole hole": 532.64}, "mean_energy_eV": {"r²SCAN, whole hole": 539.2, "r²SCAN, half a hole": 539.73, "LAK, whole hole": 539.22}}, "change_from_the_perfect_film_eV": {"edge": {"r²SCAN, whole hole": 1.93, "r²SCAN, half a hole": 2.07, "LAK, whole hole": 2.09}, "mean energy": {"r²SCAN, whole hole": 1.06, "r²SCAN, half a hole": 1.51, "LAK, whole hole": 1.08}}, "run_times": ["r²SCAN ground state, with core levels and field gradients, in VASP, 2 runs (168 to 169 atoms): 613 to 785 s each on 16 vCPUs (AMD EPYC, Intel Xeon).", "r²SCAN single point with a core hole, and its absorption at that density, in VASP, 2 runs (168 to 169 atoms): 2,104 to 2,891 s each on 16 vCPUs (AMD EPYC).", "r²SCAN single point with half a core hole, and its absorption at that density, in VASP, 2 runs (168 to 169 atoms): 1,952 to 2,828 s each on 16 vCPUs (AMD EPYC).", "LAK single point with a core hole, and its absorption at that density, in VASP, 2 runs (168 to 169 atoms): 1,768 to 2,956 s each on 16 vCPUs (AMD EPYC).", "LAK ground state, with core levels and field gradients, in VASP, 2 runs (168 to 169 atoms): 674 to 929 s each on 16 vCPUs (AMD EPYC)."]}